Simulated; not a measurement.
{"material": "Au(001) on TaN-ended Ta₂N(11−21) (ε-Fe₂N structure)", "family": "metal films on conducting carbides and nitrides", "design": {"metal": "Au(001)", "substrate": "Ta2N(11-21):TaN"}, "interface": "Au(001) on TaN-ended Ta₂N(11−21) (ε-Fe₂N structure)", "metal_structure": "fcc", "model": "A clean film on a clean face, at 0 K. It is strained to a common cell with at least six of its atoms to a layer, and never to a smaller one or a multiple of that, even where the two lattices match, so it usually meets the face at many different sites. The work of adhesion is the work to part them, or twice the metal's surface energy if that is less. The contact angle follows from it by the Young–Dupré equation.", "method": "r²SCAN+rVV10 with PAW at 450 eV, in the DFT code. The learned potential PET-MAD searched for the face's reconstruction and the film's placing, and DFT relaxed the lowest that it found, with the ceramic's lower half held and the film's outer layers rigid. There is no dipole correction. Each material's crystal and surface energy, and an insulator's band edges, were calculated once beforehand, and aren't among this design's timed runs.", "check_against_measurements": {"summary": "The work of adhesion was compared with published wetting, mostly read at second hand (Samsonov 1980, Xiao 1996, Nicholas 1998, Frage 2002, and others). Nearly all is of liquid drops, whose works were divided by 0.78, the median ratio of the liquids' measured tensions to the calculated surface energies. Only six pairs on these crystals were scored, too few for a verdict. Changes between Ag, Cu, Co and Ni on TiN were 0.89 J/m² off, against 1.68 for predicting none. The one change of substrate was 2.7 J/m² off, against a single doubtful angle for Co on ZrN, so the least change is supported only for a change of metal. On TiN and TiC, Ag, Cu, Co and Sn came out 0.5 to 1.2 J/m² too high. Pairs that reacted in the laboratory or were disputed were left out, though some are allowed here, such as Co on TiC. The angle was not scored, and the height is unchecked. Those six are all on the rock salt structure. Two that were found later, Cu on Mo₂C and Ag on Ti₂SnC, were missed by 0.1 and 0.2 J/m². The second was calculated to wet fully, so its value is just twice silver's surface energy. The other structures are unchecked, as are films of Sb, Bi and compounds.", "properties": {"work of adhesion": {"bar": "missed, with an error in a change of 1.30 J/m² where at most 0.45 was allowed, on 4 independent changes where 8 were needed", "least_change_taken_as_resolved": "1.5 J/m²"}}}, "warnings": ["This face's ending names its highest atoms, or an ionic crystal's highest cation, which needn't make up its whole outer plane."], "work_of_adhesion_J_per_m2": 2.79, "work_to_part_J_per_m2": 3.52, "work_to_part_before_sides_relax_J_per_m2": 4.12, "work_to_part_by_PET_MAD_J_per_m2": 3.07, "given_back_as_sides_relax_J_per_m2": {"film": 0.26, "ceramic": 0.33}, "contact_angle_degrees": 0, "metal_surface_energy_J_per_m2": 1.39, "ceramic_surface_energy_mean_of_both_faces_J_per_m2": 2.89, "first_layer_above_highest_ceramic_atom_angstrom": 2.06, "first_layer_to_nearest_ceramic_atom": {"Au–Ta": {"least_angstrom": 2.75, "mean_angstrom": 2.85, "film_atoms": 12, "film_atoms_near_the_least": 12, "near_means_within_angstrom": 0.35}, "Au–N": {"least_angstrom": 2.68, "mean_angstrom": 3.19, "film_atoms": 12, "film_atoms_near_the_least": 4, "near_means_within_angstrom": 0.35}}, "in_the_top_angstrom_of_a_cell_of_the_bare_face": "2 N and 6 Ta", "area_angstrom2": 102.1, "film_principal_strains": [0.0512, -0.037], "angle_as_laid_between_film_shortest_in_plane_bond_and_face_shortest_repeat_degrees": 39.3, "k_mesh": [3, 2, 1], "crystals": ["Ta₂N is indexed in P-31m, with a = 5.279 Å, c = 4.921 Å, as DFT relaxed it. It started from the Materials Project's entry mp-1079438, which PET-MAD relaxed first."], "structure_relaxed_by_PET_MAD": {"cell_angstrom": [[5.792, 7.075, 0.0], [-8.641, 7.075, 0.0], [0.0, 0.0, 27.595]], "elements": ["Ta", "Ta", "Ta", "Ta", "Ta", "Ta", "N", "N", "Ta", "Ta", "Ta", "Ta", "Ta", "Ta", "N", "N", "N", "N", "Ta", "Ta", "Ta", "Ta", "Ta", "Ta", "N", "N", "Ta", "Ta", "Ta", "Ta", "Ta", "Ta", "N", "N", "N", "N", "Ta", "Ta", "Ta", "Ta", "Ta", "Ta", "N", "N", "Ta", "Ta", "Ta", "Ta", "Ta", "Ta", "N", "N", "N", "N", "Ta", "Ta", "Ta", "Ta", "Ta", "Ta", "N", "N", "Ta", "Ta", "Ta", "Ta", "Ta", "Ta", "N", "N", "N", "N", "Au", "Au", "Au", "Au", "Au", "Au", "Au", "Au", "Au", "Au", "Au", "Au", "Au", "Au", "Au", "Au", "Au", "Au", "Au", "Au", "Au", "Au", "Au", "Au", "Au", "Au", "Au", "Au", "Au", "Au", "Au", "Au", "Au", "Au", "Au", "Au", "Au", "Au", "Au", "Au", "Au", "Au", "Au", "Au", "Au", "Au", "Au", "Au"], "positions_angstrom": [[-3.522, 2.993, 13.569], [-4.97, 9.964, 13.626], [0.303, 7.613, 13.608], [-7.013, 7.572, 13.575], [-1.624, 5.29, 13.615], [-3.094, 12.318, 13.627], [-0.995, 12.582, 13.373], [0.449, 5.52, 13.357], [-0.788, 10.49, 13.171], [0.648, 3.421, 13.184], [-4.665, 5.749, 13.243], [2.57, 5.738, 13.363], [-1.255, 1.059, 13.252], [-2.674, 8.116, 13.306], [-1.455, 3.187, 13.382], [-2.896, 10.248, 13.372], [0.743, 9.262, 12.298], [-6.485, 9.241, 12.305], [-1.13, 12.725, 11.249], [0.325, 5.654, 11.255], [-1.619, 3.299, 11.211], [-3.06, 10.368, 11.217], [2.248, 8.027, 11.309], [-4.964, 8.013, 11.316], [4.363, 8.237, 11.125], [-2.851, 8.238, 11.15], [-2.641, 6.12, 10.964], [4.556, 6.109, 10.966], [-0.741, 8.478, 10.936], [0.686, 1.406, 10.924], [1.197, 10.837, 10.899], [2.628, 3.758, 10.912], [0.773, 7.279, 9.928], [-6.442, 7.275, 9.929], [-1.176, 4.907, 9.901], [-2.612, 11.974, 9.9], [-1.609, 1.317, 8.951], [-3.033, 8.392, 8.951], [-4.964, 6.033, 8.95], [2.253, 6.033, 8.95], [-1.102, 10.75, 8.95], [0.323, 3.676, 8.95], [1.012, 10.988, 8.749], [2.437, 3.913, 8.749], [1.205, 8.873, 8.577], [-6.012, 8.873, 8.577], [-2.651, 4.19, 8.512], [-4.076, 11.264, 8.512], [-7.961, 6.535, 8.568], [-0.744, 6.535, 8.568], [-0.984, 2.823, 5.509], [-2.408, 9.898, 5.509], [2.747, 7.588, 7.636], [-4.47, 7.588, 7.636], [-4.964, 4.109, 6.603], [2.252, 4.109, 6.603], [-1.09, 8.774, 6.528], [0.334, 1.699, 6.528], [-3.001, 6.408, 6.634], [4.216, 6.408, 6.634], [-8.105, 6.657, 6.272], [-0.888, 6.657, 6.272], [-2.051, 11.605, 6.443], [-0.627, 4.531, 6.443], [-5.987, 6.898, 6.319], [1.23, 6.898, 6.319], [-2.623, 2.221, 6.433], [-4.047, 9.295, 6.433], [-4.52, 5.732, 5.5], [2.696, 5.732, 5.5], [1.003, 9.068, 6.25], [-6.213, 9.068, 6.25], [-6.364, 19.085, 15.63], [-3.748, 17.849, 16.048], [-1.219, 16.57, 15.611], [-7.63, 21.739, 15.329], [-8.285, 16.774, 15.588], [-5.938, 15.014, 15.33], [-3.133, 14.234, 15.661], [-9.922, 19.087, 16.038], [-4.348, 21.393, 15.661], [-1.803, 19.989, 16.038], [0.821, 18.854, 15.699], [-5.858, 23.804, 16.048], [-6.018, 21.613, 17.917], [-3.852, 19.877, 18.031], [-1.604, 18.085, 18.033], [0.589, 16.436, 17.875], [-7.856, 19.355, 17.96], [-5.854, 17.39, 17.876], [-3.563, 15.77, 17.962], [-1.247, 14.205, 17.84], [-9.732, 16.967, 18.038], [-7.675, 15.138, 17.871], [-5.417, 13.514, 17.902], [-3.282, 11.746, 18.023], [-5.817, 19.622, 20.045], [-3.657, 17.854, 20.045], [-1.496, 16.085, 20.045], [-7.977, 21.391, 20.045], [-7.748, 17.264, 20.045], [-5.587, 15.495, 20.045], [-3.427, 13.727, 20.045], [-9.908, 19.033, 20.045], [-3.886, 21.98, 20.045], [-1.726, 20.212, 20.045], [0.434, 18.443, 20.045], [-6.046, 23.749, 20.045], [-5.932, 21.686, 22.095], [-3.771, 19.917, 22.095], [-1.611, 18.148, 22.095], [0.549, 16.38, 22.095], [-7.862, 19.328, 22.095], [-5.702, 17.559, 22.095], [-3.542, 15.79, 22.095], [-1.382, 14.022, 22.095], [-9.793, 16.969, 22.095], [-7.633, 15.201, 22.095], [-5.473, 13.432, 22.095], [-3.312, 11.663, 22.095]]}, "structure_relaxed_by_DFT": {"cell_angstrom": [[5.792, 7.075, 0.0], [-8.641, 7.075, 0.0], [0.0, 0.0, 27.595]], "elements": ["Ta", "Ta", "Ta", "Ta", "Ta", "Ta", "N", "N", "Ta", "Ta", "Ta", "Ta", "Ta", "Ta", "N", "N", "N", "N", "Ta", "Ta", "Ta", "Ta", "Ta", "Ta", "N", "N", "Ta", "Ta", "Ta", "Ta", "Ta", "Ta", "N", "N", "N", "N", "Ta", "Ta", "Ta", "Ta", "Ta", "Ta", "N", "N", "Ta", "Ta", "Ta", "Ta", "Ta", "Ta", "N", "N", "N", "N", "Ta", "Ta", "Ta", "Ta", "Ta", "Ta", "N", "N", "Ta", "Ta", "Ta", "Ta", "Ta", "Ta", "N", "N", "N", "N", "Au", "Au", "Au", "Au", "Au", "Au", "Au", "Au", "Au", "Au", "Au", "Au", "Au", "Au", "Au", "Au", "Au", "Au", "Au", "Au", "Au", "Au", "Au", "Au", "Au", "Au", "Au", "Au", "Au", "Au", "Au", "Au", "Au", "Au", "Au", "Au", "Au", "Au", "Au", "Au", "Au", "Au", "Au", "Au", "Au", "Au", "Au", "Au"], "positions_angstrom": [[-3.504, 2.981, 13.524], [-4.979, 9.887, 13.618], [0.289, 7.622, 13.586], [-7.078, 7.552, 13.535], [-1.594, 5.274, 13.583], [-3.103, 12.271, 13.584], [-1.016, 12.572, 13.372], [0.447, 5.512, 13.369], [-0.779, 10.496, 13.149], [0.658, 3.429, 13.161], [-4.702, 5.766, 13.136], [2.547, 5.763, 13.282], [-1.254, 1.086, 13.235], [-2.678, 8.139, 13.272], [-1.438, 3.169, 13.369], [-2.883, 10.22, 13.368], [0.75, 9.24, 12.282], [-6.485, 9.213, 12.293], [-1.146, 12.735, 11.231], [0.332, 5.661, 11.238], [-1.61, 3.324, 11.2], [-3.067, 10.379, 11.209], [2.26, 8.013, 11.295], [-4.966, 7.999, 11.3], [4.362, 8.253, 11.128], [-2.856, 8.244, 11.144], [-2.658, 6.105, 10.938], [4.544, 6.107, 10.92], [-0.747, 8.475, 10.926], [0.683, 1.412, 10.914], [1.231, 10.823, 10.892], [2.672, 3.754, 10.912], [0.762, 7.288, 9.927], [-6.457, 7.284, 9.926], [-1.156, 4.932, 9.898], [-2.6, 11.994, 9.891], [-1.609, 1.317, 8.951], [-3.033, 8.392, 8.951], [-4.964, 6.033, 8.95], [2.253, 6.033, 8.95], [-1.102, 10.75, 8.95], [0.323, 3.676, 8.95], [1.012, 10.988, 8.749], [2.437, 3.913, 8.749], [1.205, 8.873, 8.577], [-6.012, 8.873, 8.577], [-2.651, 4.19, 8.512], [-4.076, 11.264, 8.512], [-7.961, 6.535, 8.568], [-0.744, 6.535, 8.568], [-0.984, 2.823, 5.509], [-2.408, 9.898, 5.509], [2.747, 7.588, 7.636], [-4.47, 7.588, 7.636], [-4.964, 4.109, 6.603], [2.252, 4.109, 6.603], [-1.09, 8.774, 6.528], [0.334, 1.699, 6.528], [-3.001, 6.408, 6.634], [4.216, 6.408, 6.634], [-8.105, 6.657, 6.272], [-0.888, 6.657, 6.272], [-2.051, 11.605, 6.443], [-0.627, 4.531, 6.443], [-5.987, 6.898, 6.319], [1.23, 6.898, 6.319], [-2.623, 2.221, 6.433], [-4.047, 9.295, 6.433], [-4.52, 5.732, 5.5], [2.696, 5.732, 5.5], [1.003, 9.068, 6.25], [-6.213, 9.068, 6.25], [-6.362, 19.118, 15.545], [-3.741, 17.883, 15.98], [-1.284, 16.512, 15.576], [-7.676, 21.682, 15.309], [-8.262, 16.777, 15.545], [-5.918, 15.045, 15.329], [-3.201, 14.132, 15.639], [-9.952, 19.024, 15.962], [-4.376, 21.419, 15.627], [-1.844, 20.052, 15.993], [0.732, 18.83, 15.635], [-5.95, 23.806, 16.002], [-6.074, 21.587, 17.812], [-3.858, 19.9, 17.942], [-1.6, 18.107, 17.911], [0.541, 16.4, 17.801], [-7.887, 19.338, 17.835], [-5.865, 17.384, 17.735], [-3.571, 15.786, 17.841], [-1.266, 14.177, 17.71], [-9.777, 16.936, 17.919], [-7.67, 15.159, 17.814], [-5.422, 13.533, 17.79], [-3.331, 11.72, 17.915], [-5.84, 19.616, 19.869], [-3.68, 17.847, 19.869], [-1.52, 16.078, 19.869], [-8.0, 21.384, 19.869], [-7.771, 17.257, 19.869], [-5.61, 15.489, 19.869], [-3.45, 13.72, 19.869], [-9.931, 19.026, 19.869], [-3.909, 21.974, 19.869], [-1.749, 20.205, 19.869], [0.411, 18.436, 19.869], [-6.07, 23.742, 19.869], [-5.955, 21.679, 21.919], [-3.795, 19.91, 21.919], [-1.634, 18.142, 21.919], [0.526, 16.373, 21.919], [-7.886, 19.321, 21.919], [-5.725, 17.552, 21.919], [-3.565, 15.784, 21.919], [-1.405, 14.015, 21.919], [-9.816, 16.963, 21.919], [-7.656, 15.194, 21.919], [-5.496, 13.425, 21.919], [-3.336, 11.657, 21.919]]}, "work_of_adhesion_is_capped": "The calculated work to part is larger than the metal's own work of cohesion, so the work of adhesion is the latter. The work to part is the interface's, and a margin of under about 0.1 J/m² doesn't settle which would break first.", "run_times": ["search of a film's placings with PET-MAD (120 atoms): 69 s on 16 vCPUs (AMD EPYC).", "r²SCAN+rVV10 relaxation of a slab, 5 runs (48 to 120 atoms): 64 to 472 s each on 16 vCPUs (AMD EPYC, Intel Xeon)."]}